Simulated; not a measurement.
{"formula": "Nb4Co4Si7", "space_group": "I4/mmm", "property": "plasma frequency and Fermi velocity", "method": {"name": "r²SCAN", "program": "The DFT code and BoltzTraP2 26.3.1", "known_error": "In our tests on 28 metals, its plasma frequencies missed the measured ones by 13% in the median and were mostly too high, most of all in the magnets Fe and FeSn, at 1.7 and 2.6 times the measured."}, "notes": ["BoltzTraP2 interpolated the bands from 7469 irreducible k-points. The sums over the Fermi surface are at 300 K, without spin–orbit coupling. The plasma frequency is Drude's, unscreened. All electrons are taken to have one mean free path λ, which isn't calculated. Correlations that make electrons heavier are left out."], "structure": {"cell": {"a": 12.49, "c": 4.948}, "sites": [["Nb", "8h", 0.3659, 0.3659, 0], ["Nb", "8i", 0.1916, 0, 0], ["Co", "16k", 0.1487, 0.6487, 0.25], ["Si", "4e", 0, 0, 0.2508], ["Si", "8h", 0.2092, 0.2092, 0], ["Si", "8i", 0.4054, 0, 0], ["Si", "8j", 0.2007, 0.5, 0]], "relaxed_in": "r²SCAN", "starting_structure": "a calculated one from the Materials Project"}, "values": {"plasma_frequency_eV": 2.38, "rms_fermi_velocity_1e5_m_per_s": 2.36, "resistivity_times_mean_free_path_1e-16_ohm_m2": 23.0, "lowest_plasma_frequency_eV": 2.16, "highest_plasma_frequency_eV": 2.76, "resistivity_times_mean_free_path_along_best_axis_1e-16_ohm_m2": 19.0, "resistivity_times_mean_free_path_along_worst_axis_1e-16_ohm_m2": 25.8}, "ground_state": {"method": "r²SCAN", "program": "dft", "energy_above_hull_meV_per_atom": 0, "magnetic_order": "none"}, "notes_on_the_results": {"notes": ["The plasma frequency is 2.16 eV in the ab plane and 2.76 along c, with a root mean square of 2.38.", "The resistivity times λ is 25.8 × 10⁻¹⁶ Ω m² in the ab plane and 19.0 along c, with a harmonic mean of 23.0."]}, "run_times": {"this_property": ["r²SCAN single point with band energies, 28 runs (30 atoms, 160 k-points): from 16 s (bands at 31 k-points) to 1.9 min (bands at 654 k-points) on 16 vCPUs (AMD EPYC), summing to 33 min.", "BoltzTraP2, band interpolation and Boltzmann transport, 6 runs (30 atoms, 11 bands): from 2 s (31 irreducible k-points) to 56 s (2,615 irreducible k-points) on 4 vCPUs (Intel Xeon), summing to 82 s.", "BoltzTraP2, band interpolation and Boltzmann transport (30 atoms, 11 bands, 7,469 irreducible k-points): 5.1 min on 32 vCPUs (AMD EPYC).", "Together these used 12 vCPU-hours."]}}